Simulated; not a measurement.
{"series": "Capture at the (+3/+2) level of interstitials in monoclinic HfO₂", "what_changes": "the atom that is put in", "about": "These values are gathered from the members' own records, and the series may have further members that aren't given here. A pair of members is compared in the methods that have both. The methods disagree on it if two put it in opposite orders, each by more than any stated margin, and it's otherwise too close to tell if one is within that margin. Signs are counted likewise. A percentage is null where the mean size is within the margin. Agreement between methods doesn't show that they're right.", "quantities": [{"quantity": "the level above the valence band, in eV", "methods_and_checks": ["DFT, in supercells of 120 to 224 sites, with the screened hybrid HSE06, r²SCAN with 1/ε∞ of exact exchange (DD-r²SCAN), the middle-range hybrid HISS and plain r²SCAN. Each has its own band edges and its own curves, along the line between the two charges' minima. A small v is a vacancy. HSE06's levels passed their lab check, missing 55 measured ones, mostly in Si, Ge and GaN, by 0.13 eV on average (10% of the gap), while HISS's and r²SCAN's failed it. HSE06's differences within a host missed by 0.14 eV, nearly their own mean size, its only three in oxides were about 0.4 eV too shallow, and no gate oxide or silicon nitride was checked."], "members": [{"member": "N_i", "note": "Its own record has further notes.", "HISS": 1.29, "r²SCAN": 0.23}, {"member": "Ti_i", "note": "Its own record has further notes.", "HSE06": 3.2, "DD-r²SCAN": 3.72, "HISS": 3.79, "r²SCAN": 2.45}, {"member": "Fe_i", "note": "Its own record has further notes.", "HSE06": 1.8, "DD-r²SCAN": 2.09, "HISS": 2.12, "r²SCAN": 1.48}, {"member": "Co_i", "HSE06": 1.04, "DD-r²SCAN": 1.51, "HISS": 1.32, "r²SCAN": 0.56}, {"member": "Ni_i", "note": "Its own record has further notes.", "HSE06": 0.5, "r²SCAN": 0.04}, {"member": "Cu_i", "HSE06": 0.59, "DD-r²SCAN": 0.89, "HISS": 0.86, "r²SCAN": 0.28}, {"member": "Ru_i", "note": "Its own record has further notes.", "HSE06": 1.82, "DD-r²SCAN": 2.12, "HISS": 2.26, "r²SCAN": 1.13}, {"member": "Rh_i", "note": "Its own record has further notes.", "HSE06": 1.35, "DD-r²SCAN": 1.63, "HISS": 1.74}, {"member": "Ag_i", "HSE06": 1.09, "DD-r²SCAN": 1.42, "HISS": 1.46}, {"member": "Hf_i", "HSE06": 3.94, "DD-r²SCAN": 4.53, "HISS": 4.7, "r²SCAN": 3.13}, {"member": "Ta_i", "note": "Its own record has further notes.", "HSE06": 3.38, "DD-r²SCAN": 3.8, "HISS": 4.01, "r²SCAN": 2.58}, {"member": "W_i", "HSE06": 3.17, "DD-r²SCAN": 3.69, "HISS": 3.84, "r²SCAN": 2.41}, {"member": "Ir_i", "note": "Its own record has further notes.", "HSE06": 1.93, "DD-r²SCAN": 2.22, "r²SCAN": 1.14}, {"member": "Au_i", "note": "+2 is never the stable charge.", "HSE06": 2.17, "DD-r²SCAN": 2.54, "HISS": 2.72, "r²SCAN": 1.45}]}, {"quantity": "the mean of the two charges' relaxation energies, in eV", "methods_and_checks": ["DFT, in supercells of 120 to 224 sites, with the screened hybrid HSE06, r²SCAN with 1/ε∞ of exact exchange (DD-r²SCAN), the middle-range hybrid HISS and plain r²SCAN. Each has its own band edges and its own curves, along the line between the two charges' minima. A small v is a vacancy. These missed their lab check: 20 in HSE06, mostly in GaN, were too large by 0.17 eV on average (53% of their mean), as an offset and not a factor, though changes within a host were good to 28%."], "members": [{"member": "N_i", "note": "Its own record has further notes.", "HSE06": 1.34, "r²SCAN": 1.09}, {"member": "Ti_i", "note": "Its own record has further notes.", "HSE06": 0.95, "DD-r²SCAN": 0.99, "HISS": 1.06}, {"member": "Fe_i", "note": "Its own record has further notes.", "HSE06": 1.36, "HISS": 1.49, "r²SCAN": 1.21}, {"member": "Co_i", "DD-r²SCAN": 0.92, "HISS": 0.95, "r²SCAN": 0.77}, {"member": "Ni_i", "note": "Its own record has further notes. r²SCAN's rests on an extended curve.", "HSE06": 0.9, "DD-r²SCAN": 0.9, "HISS": 0.93, "r²SCAN": 0.84}, {"member": "Cu_i", "HISS": 1.18, "r²SCAN": 0.86}, {"member": "Ru_i", "note": "Its own record has further notes.", "HSE06": 1.82, "DD-r²SCAN": 1.79, "HISS": 1.95, "r²SCAN": 1.58}, {"member": "Rh_i", "note": "Its own record has further notes.", "DD-r²SCAN": 2.0, "r²SCAN": 1.66}, {"member": "Ag_i", "HSE06": 1.13, "HISS": 1.25, "r²SCAN": 0.95}, {"member": "Hf_i"}, {"member": "Ta_i", "note": "Its own record has further notes.", "HSE06": 0.93, "DD-r²SCAN": 0.99, "HISS": 1.01, "r²SCAN": 0.89}, {"member": "W_i", "HSE06": 0.86, "DD-r²SCAN": 0.89, "HISS": 0.92, "r²SCAN": 0.81}, {"member": "Ir_i", "note": "Its own record has further notes.", "HSE06": 2.22, "DD-r²SCAN": 2.32, "HISS": 2.43, "r²SCAN": 1.98}, {"member": "Au_i", "note": "+2 is never the stable charge.", "HSE06": 1.36, "DD-r²SCAN": 1.39, "HISS": 1.48, "r²SCAN": 1.22}]}, {"quantity": "the classical barrier to capturing an electron, in eV, where the level is in the gap and the curves give one under 2.5", "methods_and_checks": ["DFT, in supercells of 120 to 224 sites, with the screened hybrid HSE06, r²SCAN with 1/ε∞ of exact exchange (DD-r²SCAN), the middle-range hybrid HISS and plain r²SCAN. Each has its own band edges and its own curves, along the line between the two charges' minima. A small v is a vacancy. These missed their lab check: half of 16 in HSE06 were 0.12 to 2.3 eV where the measured activation energy is under 0.09, so a high one doesn't show that the real capture is slow."], "members": [{"member": "N_i", "note": "Its own record has further notes. HSE06's rests on an extended curve."}, {"member": "Ti_i", "note": "Its own record has further notes."}, {"member": "Fe_i", "note": "Its own record has further notes. HSE06's and r²SCAN's rest on an extended curve."}, {"member": "Co_i", "note": "HSE06's is over 2.5."}, {"member": "Ni_i", "note": "Its own record has further notes. HSE06's is over 2.5."}, {"member": "Cu_i", "note": "HSE06's is over 2.5."}, {"member": "Ru_i", "note": "Its own record has further notes. HSE06's, DD-r²SCAN's, HISS's and r²SCAN's rest on an extended curve."}, {"member": "Rh_i", "note": "Its own record has further notes. HSE06's, DD-r²SCAN's, HISS's and r²SCAN's rest on an extended curve."}, {"member": "Ag_i", "note": "HSE06's rests on an extended curve.", "HSE06": 2.21, "HISS": 2.46, "r²SCAN": 1.91}, {"member": "Hf_i"}, {"member": "Ta_i", "note": "Its own record has further notes. r²SCAN's rests on an extended curve."}, {"member": "W_i"}, {"member": "Ir_i", "note": "Its own record has further notes. HSE06's, DD-r²SCAN's, HISS's and r²SCAN's rest on an extended curve."}, {"member": "Au_i", "note": "+2 is never the stable charge. DD-r²SCAN's, HISS's and r²SCAN's rest on an extended curve."}]}, {"quantity": "the classical barrier to capturing a hole, in eV, where the level is in the gap and the curves give one under 2.5", "methods_and_checks": ["DFT, in supercells of 120 to 224 sites, with the screened hybrid HSE06, r²SCAN with 1/ε∞ of exact exchange (DD-r²SCAN), the middle-range hybrid HISS and plain r²SCAN. Each has its own band edges and its own curves, along the line between the two charges' minima. A small v is a vacancy. These missed their lab check: half of 16 in HSE06 were 0.12 to 2.3 eV where the measured activation energy is under 0.09, so a high one doesn't show that the real capture is slow."], "members": [{"member": "N_i", "note": "Its own record has further notes.", "HSE06": 0.03, "DD-r²SCAN": 0.0, "HISS": 0.01}, {"member": "Ti_i", "note": "Its own record has further notes."}, {"member": "Fe_i", "note": "Its own record has further notes.", "HSE06": 0.05, "HISS": 0.09, "r²SCAN": 0.02}, {"member": "Co_i", "HSE06": 0.01, "HISS": 0.04, "r²SCAN": 0.01}, {"member": "Ni_i", "note": "Its own record has further notes. r²SCAN's rests on an extended curve.", "HSE06": 0.04, "DD-r²SCAN": 0.02, "HISS": 0.0}, {"member": "Cu_i", "HSE06": 0.05, "DD-r²SCAN": 0.01, "HISS": 0.02, "r²SCAN": 0.09}, {"member": "Ru_i", "note": "Its own record has further notes.", "HSE06": 0.07, "r²SCAN": 0.0}, {"member": "Rh_i", "note": "Its own record has further notes.", "HSE06": 0.03, "DD-r²SCAN": 0.0, "HISS": 0.0}, {"member": "Ag_i", "HSE06": 0.0, "DD-r²SCAN": 0.03, "HISS": 0.02, "r²SCAN": 0.04}, {"member": "Hf_i", "note": "HSE06's is over 2.5."}, {"member": "Ta_i", "note": "Its own record has further notes."}, {"member": "W_i", "note": "HSE06's, DD-r²SCAN's and HISS's rest on an extended curve."}, {"member": "Ir_i", "note": "Its own record has further notes. DD-r²SCAN's rests on an extended curve.", "HSE06": 0.0, "DD-r²SCAN": 0.02, "HISS": 0.05, "r²SCAN": 0.07}, {"member": "Au_i", "note": "+2 is never the stable charge.", "r²SCAN": 0.02}]}]}